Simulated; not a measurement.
{"formula": "SrLaSe2", "space_group": "P4/mmm", "property": "Bader charges", "method": {"name": "r²SCAN+rVV10, with Bader's analysis of the density", "program": "our DFT code", "known_error": "In our tests on over 100 crystals, our DFT code's and VASP's mean charges of an element differed by 0.01 e in the median, and by about 0.3 e at most, in perchlorates, where our DFT code's match a calculation with all the electrons."}, "notes": ["A Bader charge is not an oxidation state: in a salt it's usually smaller, and in an alloy it also counts how the atoms share the space.", "Our own script averages the atoms' charges, and gives any maximum of the density on a bond between two like atoms of a non-metal or metalloid to those atoms.", "Electrons between the atoms, as in an electride, count as an atom's unless the density has a maximum there."], "values": {"mean_charges_e": {"Sr": 1.44, "La": 1.6, "Se": -1.52}, "mean_basin_volumes_Å3": {"Sr": 18.9, "La": 24.1, "Se": 36.3}}, "structure": {"cell": {"a": 4.336, "c": 6.149}, "sites": [["Sr", "1a", 0, 0, 0], ["La", "1d", 0.5, 0.5, 0.5], ["Se", "1b", 0, 0, 0.5], ["Se", "1c", 0.5, 0.5, 0]], "relaxed_in": "r²SCAN+rVV10", "starting_structure": "a calculated one from the Alexandria database"}, "ground_state": {"method": "r²SCAN+rVV10", "program": "our DFT code", "energy_above_hull_meV_per_atom": 38, "magnetic_order": "none"}, "run_times": {"this_property": ["Our DFT code, r²SCAN+rVV10 single point with Bader charges (4 atoms, 1,792 k-points): 24 s on 4 vCPUs (AMD EPYC)."]}}